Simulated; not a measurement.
{"formula": "La3HfSe6", "space_group": "Pnnm", "property": "relaxed structure and formation energy", "method": {"name": "r²SCAN+rVV10", "program": "dft"}, "notes": ["A learned potential took the relaxation's first steps, and DFT finished it. No distortion of lower symmetry was looked for, except any that an order of spins or orbitals brings, so the crystal may be unstable against one.", "The values with spin–orbit coupling rest on a further run, with no atom moved. All the others leave it out.", "The hull is built from a list of measured and predicted phases of these elements, in the same method. Most of those were relaxed by a learned potential and then loosely by DFT, which in a few left the potential's cell as it was.", "In our tests the cohesive energies of 22 transition metals missed by 0.4 eV per atom on average, and a compound carries its elements' errors in proportion.", "The states at the Fermi level are averaged over about 0.1 eV.", "A label such as La1 counts that element's sites, in the structure's order.", "The formation energy is relative to double hcp La, hcp Hf and trigonal Se.", "Our list of phases has no other structure of this formula, so none was compared."], "values": {"formation_energy_eV_per_atom": -2.147, "energy_above_hull_meV_per_atom": 0, "cohesive_energy_eV_per_atom": 5.71, "band_gap_eV": 0.0, "states_at_fermi_level_per_eV_per_atom": 0.22, "unenhanced_sommerfeld_coefficient_mJ_per_K2_per_mol_of_atoms": 0.53, "density_g_per_cm3": 6.79, "volume_Å3_per_atom": 26.13, "magnetic_order": "none", "formation_energy_with_spin_orbit_eV_per_atom": -2.146, "band_gap_with_spin_orbit_eV": 0.0, "states_at_fermi_level_with_spin_orbit_per_eV_per_atom": 0.22, "dimensions_of_bonding": 3, "is_polar": false, "nearest_neighbours_Å": {"Hf–Se": 2.57, "La–Se": 2.95}, "neighbours": {"La1": "8 Se at 3.02 to 3.45 Å [1 more Se at 3.95 Å]", "La2": "7 Se (1 at 2.95, 2 at 2.99 and 4 at 3.09 Å)", "La3": "8 Se at 3.03 to 3.25 Å", "Hf1": "6 Se (2 at 2.57 and 4 at 2.73 Å) [HfSe₆ octahedron, angles 83 to 97°]", "Hf2": "6 Se (2 at 2.67 and 4 at 2.72 Å) [HfSe₆ octahedron, angles 83 to 97°]", "Se1 and Se4": "5 La at 2.99 to 3.25 Å", "Se2": "1 Hf at 2.57 Å and 3 La (1 at 2.95 and 2 at 3.06 Å)", "Se3": "1 Hf at 2.67 Å and 4 La (2 at 3.09 and 2 at 3.15 Å)", "Se5 and Se6": "2 Hf at 2.72 to 2.73 Å (97° apart) and 3 La at 3.08 to 3.45 Å"}, "shortest_distances_of_other_pairs_Å": {"La–Hf": 3.94}, "lowest_mixture_of_other_formulas": [{"formula": "La2Se3", "space_group": "Pnma", "share_of_atoms": 0.5, "formation_energy_eV_per_atom": -2.356, "structure_is_by_analogy": true}, {"formula": "La2HfSe5", "space_group": "Pnma", "share_of_atoms": 0.4, "formation_energy_eV_per_atom": -2.076, "structure_is_from": "the Materials Project"}, {"formula": "HfSe", "space_group": "P-6m2", "share_of_atoms": 0.1, "formation_energy_eV_per_atom": -1.375, "structure_is_by_analogy": true}], "energy_above_that_mixture_meV_per_atom": -1}, "structure": {"cell": {"a": 14.58, "b": 17.594, "c": 4.075}, "sites": [["La", "4g", 0.2413, 0.1007, 0], ["La", "4g", 0.3191, 0.8484, 0], ["La", "4g", 0.4498, 0.284, 0], ["Hf", "2a", 0, 0, 0], ["Hf", "2c", 0, 0.5, 0], ["Se", "4g", 0.1001, 0.2439, 0], ["Se", "4g", 0.126, 0.8976, 0], ["Se", "4g", 0.1814, 0.4801, 0], ["Se", "4g", 0.1855, 0.7117, 0], ["Se", "4g", 0.4139, 0.5745, 0], ["Se", "4g", 0.4778, 0.1008, 0]], "relaxed_in": "r²SCAN+rVV10", "before_relaxation": {"source": "a guess, made by putting other elements into another crystal's structure, and relaxing or resizing it with learned potentials", "space_group": "Pnnm", "cell": {"a": 14.831, "b": 17.455, "c": 4.112}, "sites": [["La", "4g", 0.2375, 0.0986, 0], ["La", "4g", 0.321, 0.8474, 0], ["La", "4g", 0.4465, 0.2847, 0], ["Hf", "2a", 0, 0, 0], ["Hf", "2c", 0, 0.5, 0], ["Se", "4g", 0.0972, 0.2443, 0], ["Se", "4g", 0.1294, 0.9002, 0], ["Se", "4g", 0.1791, 0.4796, 0], ["Se", "4g", 0.1886, 0.7108, 0], ["Se", "4g", 0.4173, 0.5758, 0], ["Se", "4g", 0.478, 0.1002, 0]]}}, "notes_on_the_results": {"notes": ["Through its 8 Se, La1 shares faces with 3 La, edges with 5 La and 3 Hf, and corners with 5 La and 2 Hf. Through its 7 Se, La2 shares a face with 1 La, edges with 7 La and 2 Hf, and corners with 5 La and 1 Hf. Through its 8 Se, La3 shares faces with 4 La, edges with 4 La and 2 Hf, and corners with 4 La and 2 Hf. Through its 6 Se, Hf1 shares edges with 6 La and 2 Hf, and corners with 6 La. Through its 6 Se, Hf2 shares edges with 8 La and 2 Hf, and corners with 4 La.", "The relaxed crystal is itself among the listed phases, one built by analogy with a form of Sm₃CrSe₆.", "No lower state came from starting with parallel spins.", "Its Fermi level lies about 1.2 eV above a gap of about 0.4 eV, with 4 electrons between them for every 40 atoms."], "on_the_method": {"known_error": "On compounds with a large volume per atom in our tests, it missed measured formation enthalpies by 0.06 eV per atom and volumes by 1.7% on average. Its competing phases and elements may have used any of our builds. Put on one zero, their energies agreed within 0.13 meV per atom in nine of ten, but about one magnetic run in fifty ended in another state."}}, "run_times": {"relaxation_and_ground_state": ["The learned potential PET-MAD, first guess at the structure, which DFT may not use (40 atoms): 9 s on 4 vCPUs (AMD EPYC).", "r²SCAN+rVV10 single point, 5 runs (40 atoms): from 22 s (32 k-points, light settings) to 77 s (32 k-points, spin-polarised, light settings) on 16 vCPUs (Intel Xeon), summing to 3.8 min.", "r²SCAN+rVV10 relaxation (40 atoms, 40 k-points, 5 steps): 62 s on 16 vCPUs (Intel Xeon).", "r²SCAN+rVV10 single point with band energies (40 atoms, 60 k-points, bands at 74 k-points): 2.8 min on 16 vCPUs (Intel Xeon).", "r²SCAN+rVV10 single point with density of states (40 atoms, 24 k-points, 192-point k-mesh for the density of states): 62 s on 16 vCPUs (Intel Xeon).", "r²SCAN+rVV10+SOC single point with density of states (40 atoms, 24 k-points, 192-point k-mesh for the density of states): 6.8 min on 16 vCPUs (Intel Xeon).", "Together these used 4.1 vCPU-hours."]}}